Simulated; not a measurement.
{"formula": "V3Ru7", "space_group": "Immm", "property": "Mössbauer parameters", "of": {"nucleus": "99Ru"}, "method": {"name": "r²SCAN", "program": "dft", "known_error": "In our tests its isomer shifts missed 11 measured ones by 0.06 mm/s on average, of a range of 1.9."}, "notes": ["The parameters are for atoms at rest. Velocities are for the γ ray of 89.4 keV. The coupling is eQVzz, for the excited level's tabulated quadrupole moment Q of +231 mb (Stone, IAEA, INDC(NDS)-0833, 2021). A site's number counts its element's sites in the structure's order.", "The isomer shift is against Ru metal, from the density at the nucleus by a straight line that is fitted to the measured shifts of 11 sites. Four of those are complex ions, which we calculated in salts of our own choice. We haven't compared this nucleus's calculated couplings with measured ones.", "Where the asymmetry is near 1, the signs and Vzz's axis say little."], "caution": "Some of these results are doubtful; see the notes after them.", "structure": {"cell": {"a": 4.055, "b": 5.32, "c": 12.464}, "sites": [["V", "2a", 0, 0, 0], ["V", "4j", 0.5, 0, 0.3051], ["Ru", "2d", 0.5, 0, 0.5], ["Ru", "4i", 0, 0, 0.2002], ["Ru", "8l", 0, 0.2513, 0.3935]], "relaxed_in": "r²SCAN", "starting_structure": "a calculated one from the Alexandria database"}, "values": {"sites": {"Ru1": {"isomer_shift_mm_per_s": 0.06, "quadrupole_coupling_mm_per_s": 0.75, "Vzz_1e21_V_per_m2": 9.71, "asymmetry": 0.59, "Vzz_axis": "along c (towards a neighbouring V)"}, "Ru2": {"isomer_shift_mm_per_s": 0.12, "quadrupole_coupling_mm_per_s": 0.32, "Vzz_1e21_V_per_m2": 4.07, "asymmetry": 0.29, "Vzz_axis": "along c (towards a neighbouring V)"}, "Ru3": {"isomer_shift_mm_per_s": 0.02, "quadrupole_coupling_mm_per_s": 0.27, "Vzz_1e21_V_per_m2": 3.45, "asymmetry": 0.99}}, "mean_isomer_shift_mm_per_s": 0.05}, "ground_state": {"method": "r²SCAN", "program": "dft", "energy_above_hull_meV_per_atom": 110, "magnetic_order": "none"}, "notes_on_the_results": {"notes": ["At Ru3 the asymmetry is so near 1 that the quadrupole coupling and Vzz have no sign.", "By Löwdin's projections, Ru1's d orbitals hold 7.31 electrons, and dxy + dx²−y² − (dxz + dyz)/2 − dz² is +0.05, with z along the axis of Vzz; Ru2's d orbitals hold 7.31 electrons, and dxy + dx²−y² − (dxz + dyz)/2 − dz² is +0.08, with z along the axis of Vzz; Ru3's d orbitals hold 7.28 electrons, and dxy + dx²−y² − (dxz + dyz)/2 − dz² is +0.06, with z along the axis of Vzz. These counts move charge from anions to cations, so they compare only between sites with like neighbours, and to about 0.03 electron. A positive imbalance makes Vzz more positive, but uneven p orbitals, which aren't counted, often outweigh it."]}, "run_times": {"this_property": ["r²SCAN single point with electric field gradients, 2 runs (10 atoms): 32 s (1,536 k-points) and 49 s (3,000 k-points) on 16 vCPUs (Intel Xeon).", "r²SCAN single point (10 atoms, 648 k-points): 82 s on 4 vCPUs (Intel Xeon).", "Together these used 27 vCPU-minutes."]}}